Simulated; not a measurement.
{"material": "amorphous SiO₂/largely crystalline HfO₂ with an oxide layer of 50% La and 50% Pa", "family": "dipole layers between amorphous silica and largely crystalline hafnia", "design": {"dopant": "La", "codopant": "Pa", "share": 50}, "added_cations_1e14_per_cm2": {"La": 3.63, "Pa": 3.63}, "method": "Learned potentials made this structure. NEP89 quenched the two films, and PET-MAD relaxed them, and then, with every mass set to 25 u, melted the middle of the stack at 5000 K, held it at 3200 K for 4.5 ps, cooled it to 1400 K in 9 ps and then to 100 K, and relaxed it. r²SCAN at 500 eV (PAW, Γ point, dipole correction) then relaxed it for up to 12 steps, towards 0.12 eV/Å. Atoms tagged 0 stayed where the potentials put them, and those tagged 2 moved as one body. The undoped stacks' and crystalline oxides' values were calculated beforehand in the DFT code, with the same PAW files. A threshold shift is the vacuum step of a blank, which is the same stack with a layer of HfO₂, less this stack's.", "check_against_measurements": "This method missed its check: for six elements, differences between mean shifts were 0.32 V off, where 0.25 was allowed and predicting no change gives 0.44. That supports a large change's direction, and not its size. The other quantities are unchecked. No measured shift was compared for Pa.", "limits": "There is no silicon channel, gate metal or fixed charge, and the layer was put at the interface by hand. The potentials have no explicit long-range electrostatics. PET-MAD's energies favour large dipoles more than r²SCAN's do, so it probably exaggerates differences between layers. The slab's free faces can set its gap. The melt's height is fixed by an assumed volume for each oxide, which the added thickness mostly repeats.", "note": "This is one small glass. Its step scatters from glass to glass by 0.6 to 1.2 V, depending on the layer, so only the mean of many is a prediction. A state's shares are as the DFT code divides it among the atoms, and another division would give other shares.", "zero_of_the_shifts": "The blank only adds HfO₂ to HfO₂, which should shift nothing, yet its vacuum step lies 0.26 ± 0.05 V from that of the stack with no layer, for an unknown cause. So the zero of these shifts is unsure by about that much, and those from the blank were mostly more negative than the measured ones.", "threshold_shift_of_all_cells_V": {"mean": -0.387, "standard_error": 0.07, "cells": 128, "mean_from_the_stack_with_no_layer": -0.122}, "r2SCAN": {"vacuum_step_hafnia_less_silica_eV": -1.46, "slab_gap_eV": 3.31, "highest_filled_state_shares": {"O": 0.91, "Si": 0.01, "Hf": 0.01, "La": 0.01, "Pa": 0.06}, "lowest_empty_state_shares": {"O": 0.16, "Si": 0.0, "Hf": 0.03, "La": 0.0, "Pa": 0.81}, "threshold_shift_V": 0.357, "largest_force_left_eV_per_angstrom": 0.686, "dopants": {"La": {"effective_coordination_number": 4.39, "oxygen_bond_angstrom": 2.343, "share_of_its_oxygens_on_Si": 0.39, "share_of_its_oxygens_on_Hf": 0.39}, "Pa": {"effective_coordination_number": 5.11, "oxygen_bond_angstrom": 2.159, "share_of_its_oxygens_on_Si": 0.19, "share_of_its_oxygens_on_Hf": 0.57}}, "Si_O_Si_bridges": 43, "oxygens_on_one_Si": 10, "O_O_bonds": 0}, "structure_from_the_learned_potentials": {"cell_angstrom": [10.5, 10.5, 30.0], "elements": "O Si O Si O O Si Si O Si O Si O O O O Si O O O O Si Si O O O Si O O O O O Si O O O O Si O O O O Si O O Si Si Si O O O Si O O Si O O O O O O Si Si O O O O O Si Si Si Si O O O O O Hf O Hf O Hf O O O O Hf O O O Hf O O O Hf Hf O O O O O Hf O O O Hf O O O O O Hf Hf Hf Hf Hf Hf O O Hf O O O O Hf Hf O Hf O O Hf O Hf O O O O Hf Hf Hf O O O O La Pa O O La La O Pa O O O O O O Pa O O O La Pa O O O O", "tags": "110001111000001110101000011001101010100010010100000011001001111111111100121211121111221212211211111221221222122112122122212212122222111122121211111111111111111111111111", "positions_angstrom": [[1.426, 10.005, 10.531], [6.028, 5.008, 12.199], [5.775, 4.204, 5.714], [0.482, 7.724, 6.358], [7.397, 4.171, 7.724], [2.958, 3.718, 10.117], [6.883, 2.336, 11.405], [4.254, 8.0, 12.18], [6.602, 3.508, 12.485], [7.151, 4.893, 6.278], [1.87, 5.605, 8.593], [2.647, 4.184, 8.604], [4.549, 8.046, 6.616], [10.038, 4.964, 7.589], [6.942, 2.64, 9.817], [6.654, 5.271, 10.68], [6.28, 6.672, 10.011], [0.224, 9.252, 5.813], [7.635, 7.622, 9.876], [6.677, 8.81, 7.728], [4.396, 4.894, 12.098], [1.114, 0.074, 6.266], [10.056, 5.0, 5.958], [2.691, 8.866, 8.519], [0.391, 0.531, 7.634], [4.012, 1.267, 15.025], [2.981, 4.113, 11.721], [0.072, 7.45, 7.933], [1.223, 1.496, 5.485], [10.26, 5.8, 10.123], [10.006, 8.767, 11.831], [8.544, 4.627, 5.454], [2.789, 9.325, 10.049], [0.797, 4.043, 5.478], [1.728, 5.182, 11.849], [3.434, 2.932, 5.769], [6.702, 10.015, 10.102], [5.918, 7.465, 7.247], [4.088, 4.281, 7.868], [10.306, 6.548, 5.476], [4.028, 7.47, 13.652], [8.363, 1.619, 7.819], [0.286, 5.98, 8.614], [8.302, 1.77, 11.895], [2.669, 10.062, 6.319], [6.894, 7.152, 16.915], [9.507, 0.617, 8.442], [7.537, 9.067, 9.074], [5.611, 6.534, 8.539], [2.092, 7.518, 6.306], [8.942, 9.605, 8.546], [4.738, 3.371, 6.672], [5.679, 1.301, 11.665], [9.852, 1.313, 9.834], [7.131, 2.637, 8.209], [1.788, 3.089, 7.731], [8.33, 6.537, 16.438], [5.706, 2.26, 7.442], [6.842, 6.506, 6.31], [7.468, 9.027, 13.192], [3.02, 8.121, 11.12], [9.8, 1.896, 11.314], [5.371, 10.386, 10.985], [5.379, 7.351, 11.158], [6.76, 5.976, 13.253], [9.706, 5.656, 12.644], [4.073, 10.342, 10.038], [10.314, 3.42, 11.358], [0.702, 9.831, 12.005], [0.156, 5.011, 11.515], [1.808, 2.898, 6.094], [3.081, 8.616, 6.954], [0.449, 2.674, 18.709], [2.05, 9.038, 24.542], [8.972, 7.948, 20.414], [5.551, 9.036, 24.538], [2.02, 7.959, 20.172], [8.998, 3.995, 19.109], [0.052, 7.951, 18.469], [3.802, 2.638, 24.105], [5.348, 0.052, 17.105], [3.644, 1.519, 20.525], [7.342, 0.109, 18.987], [8.791, 2.875, 17.43], [3.804, 4.108, 22.714], [7.303, 4.106, 22.723], [5.619, 4.455, 18.614], [2.06, 6.595, 24.487], [10.301, 2.079, 15.268], [0.3, 4.11, 22.726], [7.3, 2.634, 24.109], [7.524, 5.443, 18.874], [1.377, 5.953, 15.876], [9.05, 6.594, 24.494], [3.814, 6.842, 20.268], [0.367, 1.522, 20.457], [2.043, 0.241, 20.904], [0.24, 0.092, 19.017], [2.039, 5.508, 20.826], [2.054, 3.786, 24.534], [7.305, 1.381, 22.523], [5.538, 9.582, 18.92], [3.809, 6.636, 22.528], [0.293, 1.384, 22.528], [1.98, 8.403, 16.542], [5.554, 5.225, 23.011], [0.298, 9.356, 22.729], [7.304, 6.634, 22.532], [4.2, 2.96, 19.254], [3.799, 9.356, 22.722], [9.049, 3.785, 24.542], [10.31, 1.384, 17.073], [2.069, 4.098, 19.042], [3.802, 7.887, 24.115], [0.253, 6.719, 20.315], [0.3, 7.889, 24.122], [9.051, 5.226, 23.018], [5.527, 5.495, 20.737], [5.552, 1.342, 24.474], [7.301, 7.886, 24.119], [3.8, 1.381, 22.523], [9.082, 0.164, 20.862], [7.303, 9.353, 22.724], [5.552, 6.592, 24.488], [9.012, 9.432, 18.951], [0.299, 2.638, 24.112], [3.748, 0.263, 18.957], [5.552, 10.47, 23.005], [0.303, 6.637, 22.537], [9.049, 9.037, 24.546], [2.049, 10.473, 23.011], [5.548, 3.784, 24.535], [7.28, 6.782, 20.371], [5.537, 0.478, 20.796], [9.164, 2.679, 20.614], [6.929, 3.109, 19.53], [2.049, 1.346, 24.479], [9.049, 10.473, 23.012], [7.434, 1.468, 20.466], [2.054, 5.226, 23.012], [1.849, 0.665, 16.988], [9.047, 1.343, 24.485], [3.658, 5.489, 18.772], [2.659, 3.385, 17.194], [5.945, 10.165, 14.692], [2.042, 9.367, 18.417], [5.594, 8.064, 20.422], [6.093, 8.076, 15.857], [1.817, 1.385, 14.106], [7.969, 3.241, 15.249], [9.825, 7.936, 14.456], [8.521, 7.481, 12.79], [2.027, 2.793, 20.631], [5.723, 6.021, 17.198], [7.206, 1.425, 14.951], [1.693, 9.74, 13.251], [2.725, 2.856, 12.648], [0.158, 0.91, 12.249], [10.474, 7.265, 16.235], [3.983, 8.203, 18.437], [9.371, 10.071, 17.031], [7.185, 8.086, 18.323], [3.749, 6.902, 15.893], [4.054, 1.824, 17.004], [0.266, 5.251, 18.864], [9.079, 5.449, 20.896], [4.938, 9.518, 12.306], [5.689, 3.286, 16.968]]}, "structure_after_r2SCAN": {"cell_angstrom": [10.5, 10.5, 30.0], "elements": "O Si O Si O O Si Si O Si O Si O O O O Si O O O O Si Si O O O Si O O O O O Si O O O O Si O O O O Si O O Si Si Si O O O Si O O Si O O O O O O Si Si O O O O O Si Si Si Si O O O O O Hf O Hf O Hf O O O O Hf O O O Hf O O O Hf Hf O O O O O Hf O O O Hf O O O O O Hf Hf Hf Hf Hf Hf O O Hf O O O O Hf Hf O Hf O O Hf O Hf O O O O Hf Hf Hf O O O O La Pa O O La La O Pa O O O O O O Pa O O O La Pa O O O O", "tags": "110001111000001110101000011001101010100010010100000011001001111111111100121211121111221212211211111221221222122112122122212212122222111122121211111111111111111111111111", "positions_angstrom": [[1.579, 10.007, 10.695], [6.06, 5.008, 12.189], [5.775, 4.204, 5.714], [0.482, 7.724, 6.358], [7.397, 4.171, 7.724], [2.967, 3.725, 10.102], [6.944, 2.333, 11.388], [4.349, 7.989, 12.148], [6.618, 3.505, 12.44], [7.151, 4.893, 6.278], [1.87, 5.605, 8.593], [2.647, 4.184, 8.604], [4.549, 8.046, 6.616], [10.038, 4.964, 7.589], [6.922, 2.637, 9.807], [6.751, 5.3, 10.692], [6.323, 6.661, 9.977], [0.224, 9.252, 5.813], [7.686, 7.593, 9.805], [6.677, 8.81, 7.728], [4.442, 4.96, 11.998], [1.114, 0.074, 6.266], [10.056, 5.0, 5.958], [2.691, 8.866, 8.519], [0.391, 0.531, 7.634], [4.503, 1.551, 14.702], [3.022, 4.166, 11.681], [0.072, 7.45, 7.933], [1.223, 1.496, 5.485], [10.263, 5.774, 10.132], [10.03, 8.742, 11.589], [8.544, 4.627, 5.454], [2.857, 9.304, 10.052], [0.797, 4.043, 5.478], [1.746, 5.195, 11.849], [3.434, 2.932, 5.769], [6.72, 10.013, 10.09], [5.918, 7.465, 7.247], [4.088, 4.281, 7.868], [10.306, 6.548, 5.476], [4.142, 7.393, 13.582], [8.363, 1.619, 7.819], [0.286, 5.98, 8.614], [8.388, 1.819, 11.845], [2.669, 10.062, 6.319], [7.507, 7.667, 16.636], [9.507, 0.617, 8.442], [7.537, 9.067, 9.074], [5.611, 6.534, 8.539], [2.092, 7.518, 6.306], [8.942, 9.605, 8.546], [4.738, 3.371, 6.672], [5.797, 1.246, 11.724], [9.915, 1.256, 9.837], [7.131, 2.637, 8.209], [1.788, 3.089, 7.731], [9.046, 7.304, 16.328], [5.706, 2.26, 7.442], [6.842, 6.506, 6.31], [7.497, 9.005, 12.802], [3.126, 8.064, 11.076], [9.904, 1.851, 11.308], [5.406, 10.37, 10.989], [5.518, 7.413, 11.138], [6.804, 5.924, 13.273], [9.635, 5.45, 12.615], [4.124, 10.345, 10.021], [10.48, 3.344, 11.284], [0.667, 9.75, 12.036], [0.183, 4.942, 11.509], [1.808, 2.898, 6.094], [3.081, 8.616, 6.954], [1.06, 3.154, 18.292], [2.666, 9.465, 24.111], [9.591, 8.379, 20.004], [6.167, 9.463, 24.107], [2.642, 8.415, 19.871], [9.635, 4.498, 18.708], [0.78, 8.468, 18.117], [4.417, 3.066, 23.673], [5.978, 0.595, 16.758], [4.24, 1.988, 20.095], [8.022, 0.58, 18.517], [9.386, 3.386, 17.016], [4.42, 4.535, 22.282], [7.919, 4.534, 22.291], [6.233, 4.904, 18.224], [2.675, 7.022, 24.055], [10.86, 2.415, 14.875], [0.916, 4.538, 22.294], [7.916, 3.061, 23.677], [8.124, 5.883, 18.514], [1.709, 6.736, 15.577], [9.666, 7.021, 24.062], [4.443, 7.328, 19.887], [0.957, 1.999, 20.034], [2.643, 0.666, 20.429], [0.755, 0.602, 18.561], [2.684, 5.94, 20.413], [2.67, 4.214, 24.103], [7.921, 1.809, 22.091], [6.146, 10.094, 18.496], [4.425, 7.064, 22.096], [0.909, 1.812, 22.096], [2.676, 9.066, 16.239], [6.169, 5.653, 22.579], [0.914, 9.784, 22.297], [7.92, 7.062, 22.1], [4.754, 3.454, 18.836], [4.415, 9.783, 22.29], [9.665, 4.213, 24.111], [10.832, 1.866, 16.697], [2.68, 4.575, 18.644], [4.418, 8.315, 23.683], [0.888, 7.172, 19.901], [0.916, 8.317, 23.69], [9.667, 5.654, 22.586], [6.122, 5.928, 20.314], [6.168, 1.77, 24.043], [7.917, 8.314, 23.687], [4.416, 1.809, 22.091], [9.696, 0.58, 20.45], [7.919, 9.781, 22.292], [6.168, 7.019, 24.056], [9.622, 9.81, 18.569], [0.915, 3.066, 23.681], [4.285, 0.799, 18.485], [6.168, 10.897, 22.574], [0.919, 7.064, 22.105], [9.665, 9.465, 24.115], [2.665, 10.901, 22.58], [6.164, 4.212, 24.103], [7.858, 7.244, 19.974], [6.14, 0.922, 20.318], [9.76, 3.124, 20.18], [7.498, 3.528, 19.111], [2.665, 1.774, 24.047], [9.665, 10.901, 22.58], [8.052, 1.911, 20.023], [2.67, 5.654, 22.581], [2.359, 1.273, 16.558], [9.663, 1.771, 24.054], [4.26, 6.014, 18.322], [3.265, 4.008, 16.759], [6.513, 10.579, 14.404], [2.62, 9.848, 18.14], [6.184, 8.517, 20.111], [6.643, 8.588, 15.634], [2.211, 1.304, 13.965], [8.419, 3.738, 14.821], [9.766, 7.859, 13.991], [8.514, 7.414, 12.446], [2.621, 3.23, 20.23], [6.404, 6.463, 16.84], [7.82, 1.81, 14.699], [1.467, 9.53, 13.419], [2.879, 2.884, 12.582], [0.208, 0.848, 12.279], [10.992, 8.24, 15.612], [4.573, 8.709, 18.147], [10.13, 10.273, 16.494], [7.706, 8.573, 18.077], [4.18, 7.164, 15.859], [4.573, 2.346, 16.58], [0.894, 5.701, 18.509], [9.709, 5.887, 20.489], [4.91, 9.544, 12.313], [6.202, 3.776, 16.539]]}, "run_times": ["melt and quench of 2 cells with the learned potential PET-MAD, 64 runs (168 atoms): 1,933 to 6,230 s each on 4 vCPUs (AMD EPYC, Intel Xeon).", "r²SCAN relaxation, 128 runs (168 atoms): 371 to 2,107 s each on 16 vCPUs (AMD EPYC, Intel Xeon).", "HSE06 single point, 4 runs (168 atoms): 621 to 896 s each on 16 vCPUs (AMD EPYC, Intel Xeon)."]}